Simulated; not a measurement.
{"formula": "NH4LiPO3F", "space_group": "P2_1/c", "property": "spin–orbit splittings at the band edges", "method": {"name": "r²SCAN with spin–orbit coupling", "program": "dft", "known_error": "In our tests on 11 semiconductors with no atom heavier than tellurium, r²SCAN's split-off energies were typically 5% under the measured ones (in Carrier and Wei, arXiv:cond-mat/0403409), while its gaps are usually too narrow, and its spin splittings have had only one test against measurement (Sakano et al., arXiv:1205.3005)."}, "notes": ["The bands, and so the gap, were made self-consistent with spin–orbit coupling, with no atom moved.", "The crystal has an inversion, which with time reversal keeps every level twofold, so no band's spins are split.", "The remaining notes are on the crystal's structure and ground state.", "The gap in r²SCAN+rVV10 is typically 20 to 30% too narrow, by our tests."], "structure": {"cell": {"a": 5.47, "b": 4.935, "c": 14.084, "beta": 91.36}, "sites": [["Li", "4e", 0.1835, 0.0601, 0.2459], ["P", "4e", 0.297, 0.5653, 0.1429], ["O", "4e", 0.1269, 0.0714, 0.7106], ["O", "4e", 0.2409, 0.6365, 0.6257], ["O", "4e", 0.4335, 0.012, 0.3397], ["N", "4e", 0.24, 0.5439, 0.4225], ["H", "4e", 0.0602, -0.0053, 0.9029], ["H", "4e", 0.2548, -0.0601, 0.9955], ["H", "4e", 0.3025, 0.7209, 0.3912], ["H", "4e", 0.3407, 0.1172, 0.8991], ["F", "4e", 0.2396, 0.0733, 0.5424]], "relaxed_in": "r²SCAN+rVV10", "starting_structure": "a measured one from the Crystallography Open Database"}, "values": {"r²SCAN_gap_without_the_coupling_eV": 6.19, "r²SCAN_gap_with_the_coupling_eV": 6.19, "valence_top_at": "Γ", "conduction_bottom_at": "Γ", "valence_spin_splitting_meV": 0, "valence_spin_splitting_coefficient_α_eV_Å": 0, "conduction_spin_splitting_meV": 0, "conduction_spin_splitting_coefficient_α_eV_Å": 0}, "ground_state": {"method": "r²SCAN+rVV10", "program": "dft", "energy_above_hull_meV_per_atom": 0, "magnetic_order": "none"}, "notes_on_the_results": {"notes": ["Without the coupling, neither edge is a threefold level that lies clear of the other bands, so no split-off energy is given."]}, "run_times": {"this_property": ["r²SCAN single point, 2 runs (44 atoms): 7 s (32 k-points) and 11 s (100 k-points) on 16 vCPUs (AMD EPYC).", "r²SCAN single point with band energies, 2 runs (44 atoms, 32 k-points): 7 s (bands at 5 k-points) and 13 s (bands at 70 k-points) on 16 vCPUs (AMD EPYC).", "r²SCAN+SOC single point with band energies (44 atoms, 32 k-points, with a search for the band edges over many further k-points): 22 s on 16 vCPUs (AMD EPYC).", "Together these used 16 vCPU-minutes."]}}